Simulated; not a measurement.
{"formula": "YBi(PO4)2", "space_group": "I-4m2", "property": "point defect", "of": {"defect": "interstitial O"}, "method": {"name": "HSE06 supercell at one k-point, with the atoms held where r²SCAN left them after a search in PBEsol, and corrected for its size", "program": "VASP 6.6.1, with our DFT code for the band gap and the permittivities, and pydefect 0.10.1 for the correction"}, "notes": ["Charges from +2 to −2 were calculated, in a supercell of 72 atoms whose images lie 9.9 Å apart. There, at one mean-value k-point, away from Γ, VASP relaxed 17 defect structures with PBEsol, and then, with r²SCAN, the best at each charge that the defect held. A relaxation stops, often at its first step in the second functional, once it is predicted to gain under 4 meV more in the first or 8 meV in the second, and that gain is counted. One that runs out of steps may have up to 50 meV left. The size correction (after Kumagai and Oba) uses a static permittivity of 13.4 to 16.6 by axis.", "Each charge's spin was chosen at a k-point that splits degenerate levels, and in PBEsol unless another came close there, so a higher one may be the true one. Only its likeliest places were calculated, so a lower one may have been missed. Only the nearest neighbours are listed, so longer bonds may be left out.", "In such a compound of Bi, HSE06's gap may be too wide as well as too narrow, and the levels' depths err with it.", "The remaining notes are on the crystal's structure and ground state.", "With spin–orbit coupling a gap in r²SCAN is usually too narrow, so it needn't be nearer the real one than the gap without."], "caution": "Some of these results are doubtful; see the notes after them.", "structure": {"cell": {"a": 7.015, "c": 6.11}, "sites": [["Y", "2a", 0, 0, 0], ["Bi", "2c", 0, 0.5, 0.25], ["P", "2b", 0, 0, 0.5], ["P", "2d", 0, 0.5, 0.75], ["O", "8i", 0.1696, 0, 0.6606], ["O", "8i", 0.3247, 0, 0.0966]], "relaxed_in": "r²SCAN", "starting_structure": "a calculated one, made by putting other elements into a structure from the Materials Project or the Crystallography Open Database and relaxing it with the learned potential PET-OMat"}, "values": {"host_band_gap_eV": 6.24, "stable_charges": [1, 0, -2], "transition_levels": [{"charges": "+1/0", "above_valence_band_eV": 0.74, "below_conduction_band_eV": 5.5}, {"charges": "0/-2", "above_valence_band_eV": 2.78, "below_conduction_band_eV": 3.46}]}, "ground_state": {"method": "r²SCAN", "program": "our DFT code", "energy_above_hull_meV_per_atom": 22, "magnetic_order": "none"}, "notes_on_the_results": {"notes": ["VASP then ran HSE06 on four of the defect's structures and on the perfect cell, with the atoms held. Those are the states that were stable in r²SCAN or might become so, and the hybrid hasn't tested any other charge. The valence-band top is the perfect cell's highest level, moved by r²SCAN's step from its k-point to the true top, and the gap of 6.2 eV is HSE06's by our DFT code. These values leave out spin–orbit coupling, which narrows the ground state's gap by 1.26 eV.", "As the Fermi level rises through the gap, the defect's charge goes from +1 to 0, then −2. (+1/0) lies 0.74 eV above the valence-band top and 5.50 eV below the conduction-band bottom. (0/−2) lies 2.78 eV above the valence-band top and 3.46 eV below the conduction-band bottom. It takes more than one electron at once (negative U), and there the charge −1 lies 0.35 eV higher.", "Counting from the valence-band top, the study from r²SCAN's energies, in the same gap, has (+1/0) at 0.85 eV; (0/−2) at 2.69 eV.", "At a charge of −2, it has 1 P at 1.60 Å and 1 Bi at 2.35 Å, and one O atom has moved 0.8 Å away from it. At a charge of 0, it has 1 O at 1.50 Å. At a charge of +1, with one unpaired electron and 75% of the atoms' spin on two O, it has 1 O at 1.37 Å.", "At a charge of +1, HSE06 leaves a force of 1.4 eV/Å, net of any in the perfect cell, on an atom, so that state might gain up to some tenths of an eV by relaxing.", "The remaining notes are on the crystal's structure and ground state.", "Without spin–orbit coupling, a wide gap in r²SCAN of an oxide of Bi is typically within about 10% of the measured edge of absorption."], "on_the_method": {"known_error": "This sort of defect wasn't checked systematically, but donors' levels deeper than 0.1 eV were 0.3 eV from measured ones on average, and anion vacancies' 0.5 eV."}}, "run_times": {"this_property": ["Our DFT code, r²SCAN single point (12 atoms, 4×4×4 k-mesh): 8 s on 4 vCPUs (AMD EPYC).", "Our DFT code, HSE06 single point with band energies (12 atoms, 32 k-points, bands at 2 k-points): 12 s on 16 vCPUs (AMD EPYC).", "Our DFT code, r²SCAN single point with band energies (12 atoms, 5×5×5 k-mesh, bands at 4 k-points): 9 s on 4 vCPUs (Intel Xeon).", "Our DFT code, r²SCAN DFPT Γ-point phonons, permittivity and Born charges with their ground state (12 atoms, 4×4×4 k-mesh, further k-points of its own for the field's response): 21 s on 16 vCPUs (AMD EPYC).", "pydefect, finite-size charge corrections, 20 runs: 1 to 3 s each on 4 vCPUs, summing to 41 s.", "Its runs, timed or not, include those on the perfect crystal, and the semilocal search for the defect's structures."]}}